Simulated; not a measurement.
{"material": "amorphous SiO₂/largely crystalline HfO₂ with an oxide layer of 75% Y and 25% P", "family": "dipole layers between amorphous silica and largely crystalline hafnia", "design": {"dopant": "P", "codopant": "Y", "share": 75}, "added_cations_1e14_per_cm2": {"P": 1.81, "Y": 5.44}, "method": "Learned potentials made this structure. NEP89 quenched the two films, and PET-MAD relaxed them, and then, with every mass set to 25 u, melted the middle of the stack at 5000 K, held it at 3200 K for 4.5 ps, cooled it to 1400 K in 9 ps and then to 100 K, and relaxed it. r²SCAN at 500 eV (PAW, Γ point, dipole correction) then relaxed it for up to 12 steps, towards 0.12 eV/Å. Atoms tagged 0 stayed where the potentials put them, and those tagged 2 moved as one body. The undoped stacks' and crystalline oxides' values were calculated beforehand in the DFT code, with the same PAW files. A threshold shift is the vacuum step of a blank, which is the same stack with a layer of HfO₂, less this stack's. In trials with P alone, no chain of bonds joined the silica to the hafnia in 3 of 16 cells. The shift of such a cell is that of two separate faces with the oxide between them, and not of a bonded gate stack.", "check_against_measurements": "This method missed its check: for six elements, differences between mean shifts were 0.32 V off, where 0.25 was allowed and predicting no change gives 0.44. That supports a large change's direction, and not its size. The other quantities are unchecked. No measured shift was compared for P. Measured with Y alone, in other stacks: −0.14 V for 0.1 nm of its oxide, and −0.22 V for 0.7 nm (Zheng et al., IEEE Transactions on Electron Devices, 2022).", "limits": "There is no silicon channel, gate metal or fixed charge, and the layer was put at the interface by hand. The potentials have no explicit long-range electrostatics. PET-MAD's energies favour large dipoles more than r²SCAN's do, so it probably exaggerates differences between layers. The slab's free faces can set its gap. The melt's height is fixed by an assumed volume for each oxide, which the added thickness mostly repeats.", "note": "This is one small glass. Its step scatters from glass to glass by 0.6 to 1.2 V, depending on the layer, so only the mean of many is a prediction. A state's shares are as the DFT code divides it among the atoms, and another division would give other shares.", "zero_of_the_shifts": "The blank only adds HfO₂ to HfO₂, which should shift nothing, yet its vacuum step lies 0.26 ± 0.05 V from that of the stack with no layer, for an unknown cause. So the zero of these shifts is unsure by about that much, and those from the blank were mostly more negative than the measured ones.", "threshold_shift_of_all_cells_V": {"mean": -0.339, "standard_error": 0.076, "cells": 128, "mean_from_the_stack_with_no_layer": -0.074}, "r2SCAN": {"vacuum_step_hafnia_less_silica_eV": -1.129, "slab_gap_eV": 4.33, "highest_filled_state_shares": {"O": 0.94, "Si": 0.01, "Hf": 0.04, "P": 0.0, "Y": 0.02}, "lowest_empty_state_shares": {"O": 0.4, "Si": 0.0, "Hf": 0.6, "P": 0.0, "Y": 0.0}, "threshold_shift_V": 0.213, "largest_force_left_eV_per_angstrom": 0.089, "dopants": {"P": {"effective_coordination_number": 3.96, "oxygen_bond_angstrom": 1.537, "share_of_its_oxygens_on_Si": 0.25, "share_of_its_oxygens_on_Hf": 0.25}, "Y": {"effective_coordination_number": 5.06, "oxygen_bond_angstrom": 2.253, "share_of_its_oxygens_on_Si": 0.5, "share_of_its_oxygens_on_Hf": 0.38}}, "Si_O_Si_bridges": 41, "oxygens_on_one_Si": 14, "O_O_bonds": 0}, "structure_from_the_learned_potentials": {"cell_angstrom": [10.5, 10.5, 30.0], "elements": "O O O O O O O O O O Si O O Si O Si O Si Si Si O O Si O Si Si O O O O O O O O O Si Si Si Si O O O O Si Si Si Si O O O O O O Si O Si Si Si O Si Si O O O Si O O O O O O O O O Hf O O Hf O O O O Hf Hf O Hf Hf O O O O O O O Hf Hf Hf O O O Hf O O O O Hf O O O O O Hf Hf O O O O Hf O O O Hf Hf O O Hf Hf O O O Hf O Hf O O Hf Hf O Hf O Hf O O O O O P O O O O Y Y P O Y O O Y O O Y O O Y O", "tags": "1111110101100110011011001100011111101000000011001010110101000101010000002122121222221111211211111221122111122212122222112121221122222111112122111111111111111111111111", "positions_angstrom": [[1.046, 3.449, 13.641], [5.585, 3.737, 11.313], [9.634, 10.267, 11.042], [1.548, 0.455, 10.01], [10.418, 4.698, 11.134], [9.107, 3.294, 12.907], [4.453, 9.65, 6.985], [9.84, 0.417, 13.656], [8.537, 1.467, 6.536], [8.888, 6.733, 11.212], [4.07, 4.116, 11.126], [7.376, 3.233, 5.223], [0.946, 4.693, 7.225], [7.521, 2.665, 16.493], [5.628, 0.104, 10.785], [6.876, 3.673, 9.147], [5.668, 2.308, 6.748], [5.853, 0.233, 12.397], [1.752, 2.038, 10.415], [7.638, 4.477, 6.264], [7.822, 4.492, 10.23], [6.993, 2.093, 9.599], [7.037, 1.801, 6.008], [3.736, 7.984, 9.044], [7.225, 10.124, 17.077], [0.025, 10.336, 9.72], [4.227, 7.091, 6.637], [0.634, 2.072, 6.817], [2.06, 8.692, 7.118], [8.512, 8.842, 12.814], [5.943, 9.403, 16.504], [3.782, 5.46, 10.212], [7.472, 0.677, 12.465], [0.574, 2.232, 11.478], [9.466, 6.77, 13.966], [10.15, 5.696, 7.249], [8.566, 7.226, 12.744], [1.544, 3.213, 7.554], [5.978, 0.838, 9.396], [6.539, 0.26, 5.632], [0.088, 8.867, 8.951], [5.784, 6.479, 8.614], [7.687, 3.846, 7.762], [4.573, 2.698, 7.874], [5.635, 7.667, 12.598], [4.622, 6.794, 9.73], [0.469, 8.68, 7.369], [9.09, 5.178, 6.124], [5.27, 7.436, 11.056], [5.279, 3.87, 8.789], [5.563, 9.234, 12.984], [10.352, 9.984, 6.593], [3.113, 2.764, 11.027], [8.936, 10.349, 12.497], [9.738, 0.863, 8.723], [0.073, 3.543, 12.298], [5.798, 6.813, 7.006], [9.188, 5.42, 10.308], [4.536, 1.378, 8.83], [9.944, 0.983, 7.123], [3.575, 8.362, 7.455], [6.976, 6.886, 12.971], [6.461, 5.6, 6.178], [8.614, 9.808, 16.385], [6.073, 9.755, 6.848], [5.12, 1.465, 13.145], [9.519, 5.755, 8.742], [6.605, 8.215, 6.696], [3.15, 3.108, 7.214], [6.627, 10.364, 8.264], [1.504, 2.949, 9.142], [10.481, 7.232, 6.852], [4.542, 1.295, 22.959], [0.507, 10.438, 18.913], [1.04, 8.017, 24.349], [1.037, 9.27, 22.766], [2.31, 0.699, 14.619], [6.288, 5.432, 23.248], [0.911, 7.563, 19.906], [1.042, 6.545, 22.961], [6.288, 4.057, 24.719], [8.036, 9.272, 22.766], [9.789, 5.434, 23.249], [4.541, 2.765, 24.35], [5.85, 6.823, 17.672], [1.284, 3.732, 20.592], [10.154, 1.67, 18.51], [3.102, 6.498, 17.417], [8.039, 6.548, 22.959], [9.132, 2.612, 16.914], [7.646, 2.412, 14.905], [1.042, 4.019, 22.769], [3.485, 2.738, 16.47], [6.296, 0.112, 21.068], [2.663, 6.414, 19.325], [0.96, 9.448, 20.524], [3.215, 1.767, 18.184], [2.791, 1.617, 24.776], [2.789, 4.058, 24.727], [3.013, 2.683, 20.555], [8.291, 3.682, 20.654], [9.784, 1.619, 24.776], [2.791, 6.869, 24.777], [4.557, 5.387, 19.311], [8.139, 5.032, 19.147], [6.576, 6.427, 19.457], [1.419, 2.575, 18.605], [6.289, 9.309, 24.724], [8.04, 1.3, 22.95], [4.539, 6.547, 22.957], [8.43, 7.531, 19.833], [9.787, 0.182, 23.25], [4.635, 3.894, 20.672], [6.288, 6.866, 24.776], [9.789, 6.868, 24.775], [4.545, 9.272, 22.764], [4.536, 4.02, 22.768], [2.789, 0.183, 23.249], [2.794, 5.26, 21.132], [9.838, 5.109, 21.123], [1.038, 1.295, 22.966], [4.517, 9.495, 20.616], [4.541, 8.016, 24.348], [9.653, 10.116, 21.128], [2.79, 9.31, 24.718], [8.039, 2.766, 24.345], [6.317, 1.431, 19.321], [6.351, 2.765, 20.84], [8.039, 4.024, 22.763], [6.294, 1.616, 24.773], [8.038, 8.017, 24.35], [9.788, 4.06, 24.72], [6.292, 0.18, 23.248], [1.106, 5.085, 19.077], [4.562, 0.278, 19.031], [9.885, 6.244, 19.144], [7.859, 9.244, 20.603], [6.05, 8.099, 20.522], [1.039, 2.768, 24.353], [8.207, 2.074, 19.277], [2.79, 5.43, 23.253], [9.784, 9.31, 24.721], [6.342, 5.259, 21.148], [4.873, 2.851, 18.739], [2.887, 10.496, 16.994], [10.136, 2.604, 20.47], [1.752, 0.065, 15.904], [3.522, 8.263, 19.409], [5.748, 4.625, 13.958], [1.273, 9.139, 15.687], [7.385, 10.027, 18.76], [9.904, 2.168, 14.8], [3.156, 2.637, 14.277], [4.417, 5.325, 13.825], [6.812, 1.285, 17.146], [4.252, 8.394, 17.26], [9.868, 6.858, 17.338], [6.658, 3.92, 16.888], [6.935, 3.041, 12.888], [4.497, 6.853, 13.526], [2.707, 10.292, 21.131], [9.801, 8.13, 15.672], [3.574, 4.626, 12.679], [3.592, 5.046, 15.056], [4.706, 4.76, 17.106], [0.664, 1.05, 16.417]]}, "structure_after_r2SCAN": {"cell_angstrom": [10.5, 10.5, 30.0], "elements": "O O O O O O O O O O Si O O Si O Si O Si Si Si O O Si O Si Si O O O O O O O O O Si Si Si Si O O O O Si Si Si Si O O O O O O Si O Si Si Si O Si Si O O O Si O O O O O O O O O Hf O O Hf O O O O Hf Hf O Hf Hf O O O O O O O Hf Hf Hf O O O Hf O O O O Hf O O O O O Hf Hf O O O O Hf O O O Hf Hf O O Hf Hf O O O Hf O Hf O O Hf Hf O Hf O Hf O O O O O P O O O O Y Y P O Y O O Y O O Y O O Y O", "tags": "1111110101100110011011001100011111101000000011001010110101000101010000002122121222221111211211111221122111122212122222112121221122222111112122111111111111111111111111", "positions_angstrom": [[0.919, 3.44, 13.644], [5.504, 3.771, 11.285], [9.584, 10.235, 11.038], [1.512, 0.45, 10.037], [10.362, 4.712, 11.146], [8.994, 3.275, 12.859], [4.453, 9.65, 6.985], [9.757, 0.449, 13.639], [8.537, 1.467, 6.536], [8.838, 6.761, 11.173], [3.985, 4.126, 11.099], [7.376, 3.233, 5.223], [0.946, 4.693, 7.225], [7.227, 2.581, 16.415], [5.608, 0.056, 10.75], [6.876, 3.673, 9.147], [5.668, 2.308, 6.748], [5.789, 0.187, 12.367], [1.704, 2.036, 10.422], [7.638, 4.477, 6.264], [7.786, 4.515, 10.224], [6.986, 2.097, 9.622], [7.037, 1.801, 6.008], [3.736, 7.984, 9.044], [6.869, 10.036, 16.993], [-0.003, 10.326, 9.731], [4.227, 7.091, 6.637], [0.634, 2.072, 6.817], [2.06, 8.692, 7.118], [8.493, 8.815, 12.857], [5.55, 9.339, 16.467], [3.707, 5.44, 10.136], [7.404, 0.625, 12.439], [0.505, 2.248, 11.455], [9.392, 6.678, 13.923], [10.15, 5.696, 7.249], [8.512, 7.201, 12.716], [1.544, 3.213, 7.554], [5.978, 0.838, 9.396], [6.539, 0.26, 5.632], [0.088, 8.867, 8.951], [5.784, 6.479, 8.614], [7.687, 3.846, 7.762], [4.573, 2.698, 7.874], [5.571, 7.623, 12.599], [4.59, 6.765, 9.711], [0.469, 8.68, 7.369], [9.09, 5.178, 6.124], [5.218, 7.363, 11.062], [5.279, 3.87, 8.789], [5.5, 9.193, 12.959], [10.352, 9.984, 6.593], [3.06, 2.752, 11.038], [8.874, 10.329, 12.492], [9.738, 0.863, 8.723], [-0.027, 3.535, 12.289], [5.798, 6.813, 7.006], [9.154, 5.434, 10.3], [4.536, 1.378, 8.83], [9.944, 0.983, 7.123], [3.575, 8.362, 7.455], [6.928, 6.863, 12.951], [6.461, 5.6, 6.178], [8.245, 9.681, 16.289], [6.073, 9.755, 6.848], [5.033, 1.414, 13.084], [9.519, 5.755, 8.742], [6.605, 8.215, 6.696], [3.15, 3.108, 7.214], [6.627, 10.364, 8.264], [1.504, 2.949, 9.142], [10.481, 7.232, 6.852], [4.158, 1.144, 22.885], [0.157, 10.318, 18.849], [0.656, 7.865, 24.275], [0.654, 9.119, 22.692], [2.077, 0.696, 14.641], [5.905, 5.281, 23.174], [0.528, 7.451, 19.859], [0.658, 6.394, 22.887], [5.904, 3.906, 24.645], [7.652, 9.121, 22.692], [9.406, 5.282, 23.175], [4.158, 2.614, 24.276], [5.478, 6.747, 17.615], [0.882, 3.633, 20.492], [9.777, 1.55, 18.473], [2.728, 6.408, 17.363], [7.656, 6.396, 22.885], [8.821, 2.542, 16.888], [7.451, 2.351, 14.834], [0.659, 3.868, 22.695], [3.114, 2.735, 16.474], [5.931, 0.0, 20.997], [2.285, 6.318, 19.254], [0.595, 9.332, 20.458], [2.851, 1.742, 18.197], [2.408, 1.466, 24.702], [2.406, 3.907, 24.653], [2.65, 2.581, 20.367], [7.896, 3.595, 20.577], [9.401, 1.467, 24.702], [2.408, 6.717, 24.703], [4.194, 5.324, 19.268], [7.762, 4.942, 19.063], [6.203, 6.348, 19.392], [0.998, 2.496, 18.536], [5.905, 9.157, 24.65], [7.656, 1.149, 22.876], [4.156, 6.396, 22.883], [8.05, 7.437, 19.754], [9.404, 0.031, 23.176], [4.273, 3.796, 20.593], [5.905, 6.715, 24.702], [9.406, 6.717, 24.701], [4.162, 9.12, 22.69], [4.153, 3.869, 22.694], [2.406, 0.031, 23.175], [2.411, 5.119, 21.055], [9.467, 4.985, 21.045], [0.655, 1.144, 22.892], [4.137, 9.406, 20.546], [4.158, 7.865, 24.274], [9.28, 9.999, 21.048], [2.406, 9.158, 24.644], [7.656, 2.615, 24.271], [5.958, 1.339, 19.254], [5.97, 2.64, 20.796], [7.656, 3.873, 22.689], [5.91, 1.464, 24.699], [7.655, 7.866, 24.276], [9.404, 3.909, 24.646], [5.908, 0.029, 23.174], [0.724, 4.999, 18.996], [4.188, 0.219, 19.002], [9.503, 6.158, 19.061], [7.487, 9.142, 20.528], [5.668, 8.007, 20.442], [0.656, 2.617, 24.279], [7.827, 2.013, 19.198], [2.407, 5.279, 23.179], [9.401, 9.158, 24.647], [5.987, 5.132, 21.069], [4.563, 2.796, 18.671], [2.56, 10.479, 17.015], [9.75, 2.484, 20.42], [1.473, 0.026, 15.884], [3.118, 8.183, 19.349], [5.622, 4.574, 13.915], [1.075, 9.076, 15.645], [7.036, 9.949, 18.679], [9.708, 2.199, 14.798], [2.966, 2.611, 14.281], [4.314, 5.296, 13.785], [6.495, 1.202, 17.042], [3.851, 8.317, 17.185], [9.544, 6.82, 17.278], [6.331, 3.823, 16.777], [6.817, 2.999, 12.832], [4.436, 6.831, 13.54], [2.329, 10.188, 21.069], [9.575, 8.08, 15.608], [3.46, 4.665, 12.618], [3.451, 5.013, 14.991], [4.402, 4.687, 17.07], [0.321, 0.934, 16.372]]}, "run_times": ["melt and quench of 2 cells with the learned potential PET-MAD, 64 runs (166 atoms): 2,109 to 5,119 s each on 4 vCPUs (AMD EPYC, Intel Xeon).", "r²SCAN relaxation, 128 runs (166 atoms): 110 to 1,414 s each on 16 vCPUs (AMD EPYC, Intel Xeon).", "HSE06 single point, 4 runs (166 atoms): 738 to 1,141 s each on 16 vCPUs (Intel Xeon)."]}